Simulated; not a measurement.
{"formula": "CdSiN2", "space_group": "I-42d", "property": "elastic stiffness", "method": {"name": "r²SCAN, from the stresses under strains of about 1% with the atoms relaxed, at 0 K", "program": "dft", "known_error": "In our tests of r²SCAN on semiconductors and insulators without moments, the bulk modulus was typically 6% from the measured one (167 crystals), and the shear modulus 4%, mostly too high (57)."}, "notes": ["The constants are the independent ones, in Voigt's notation, with x along a and y in the plane of a and b.", "The first three moduli are a polycrystal's, as Hill's means of Reuss's and Voigt's bounds, and they give the sound speeds and the Debye temperature. The hydrostatic bulk modulus is a single crystal's, in the limit of zero pressure. The minimum conductivity is Cahill's estimate of what vibrations alone would carry in the same solid fully disordered, at high temperature, and isn't the crystal's.", "An elastically stable crystal can still have unstable vibrations.", "The remaining notes are on the crystal's structure and ground state.", "The gap in r²SCAN is typically 20 to 30% too narrow, by our tests."], "values": {"bulk_modulus_GPa": 193, "shear_modulus_GPa": 96.2, "young_modulus_GPa": 247, "poisson_ratio": 0.29, "elastically_stable": true, "elastic_constants_GPa": {"C11": 310, "C12": 126, "C13": 159, "C33": 232, "C44": 140, "C66": 110}, "density_g_per_cm3": 5.95, "hydrostatic_bulk_modulus_GPa": 192, "bulk_modulus_bounds_GPa": [192, 193], "shear_modulus_bounds_GPa": [87.4, 105], "universal_anisotropy_index": 1.0, "bulk_over_shear_modulus": 2.0, "young_moduli_along_x_y_z_GPa": [199, 199, 116], "linear_compressibilities_along_x_y_z_per_TPa": [1.45, 1.45, 2.33], "longitudinal_sound_speed_km_per_s": 7.35, "transverse_sound_speed_km_per_s": 4.02, "mean_sound_speed_km_per_s": 4.48, "debye_temperature_K": 587, "minimum_lattice_thermal_conductivity_W_per_m_K": 1.7}, "structure": {"cell": {"a": 4.801, "c": 8.165}, "sites": [["Cd", "4a", 0, 0, 0], ["Si", "4b", 0, 0, 0.5], ["N", "8d", 0.3429, 0.25, 0.125]], "relaxed_in": "r²SCAN", "starting_structure": "a calculated one from the Alexandria database"}, "ground_state": {"method": "r²SCAN", "program": "dft", "energy_above_hull_meV_per_atom": 23, "magnetic_order": "none"}, "notes_on_the_results": {"notes": ["The remaining notes are on the crystal's structure and ground state.", "Another structure of this formula, one from the Materials Project in space group Pna2_1, lies 6 meV per atom below the crystal."]}, "run_times": {"this_property": ["r²SCAN relaxation in a fixed cell for the elastic constants, 2 runs (8 atoms, 200 k-points, 5 steps): 9 s each on 16 vCPUs (AMD EPYC).", "r²SCAN relaxation in a fixed cell for the elastic constants, 2 runs (8 atoms, 200 k-points, 4 steps): 15 s each on 4 vCPUs (AMD EPYC).", "Together these used 6.8 vCPU-minutes."]}}